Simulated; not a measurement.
{"formula": "CdC2H3PO3·H2O", "space_group": "Pmn2_1", "property": "relaxed structure and formation energy", "method": {"name": "r²SCAN+rVV10", "program": "dft", "known_error": "On molecular and organic crystals with hydrogen in our tests, none with a Hubbard U, it put 14 formation energies 0.1 eV per atom below their measured enthalpies, and made volumes 5% too small, on average. Its competing phases and elements may have used any of our builds. Put on one zero, their energies agreed within 0.13 meV per atom in nine of ten, but about one magnetic run in fifty ended in another state."}, "notes": ["The hull is built from a list of measured and predicted phases of these elements, in the same method. Most of those were relaxed by a learned potential and then loosely by DFT, which in a few left the potential's cell as it was.", "The formation energy leaves out zero-point energy, which matters with so much hydrogen.", "An organic compound can lie far above the hull and still keep, since its bonds change only over high barriers.", "A label such as H1 counts that element's sites, in the structure's order.", "The gap in r²SCAN+rVV10 is typically 20 to 30% too narrow, by our tests."], "caution": "Some of these results are doubtful; see the notes after them.", "values": {"formation_energy_eV_per_atom": -1.001, "energy_above_hull_meV_per_atom": 140, "cohesive_energy_eV_per_atom": 4.34, "band_gap_eV": 4.52, "gap_is_direct": false, "least_direct_gap_eV": 4.55, "density_g_per_cm3": 3.03, "volume_Å3_per_atom": 9.96, "magnetic_order": "none", "dimensions_of_bonding": 2, "is_polar": true, "nearest_neighbours_Å": {"H–O": 0.98, "H–C": 1.08, "P–O": 1.51, "Cd–O": 2.2}, "neighbours": {"Cd": "6 O at 2.20 to 2.46 Å [CdO₆ octahedron, uneven bonds, angles 60 to 102°]", "H1, H2 and H3": "1 C at 1.08 to 1.09 Å", "H4": "1 O at 0.98 Å, facing 1 O at 1.87 Å (O–H···O 155°)", "C1": "2 H at 1.08 Å (117° apart) and 1 C at 1.33 Å", "C2": "1 H at 1.09 Å, 1 C at 1.33 Å and 1 P at 1.78 Å (C–C–P 120°)", "P": "3 O (1 at 1.51 and 2 at 1.55 Å) and 1 C at 1.78 Å", "O1": "2 H at 0.98 Å (104° apart) and 1 Cd at 2.26 Å", "O2": "1 P at 1.51 Å and 1 Cd at 2.20 Å (P–O–Cd 153°)", "O3": "1 P at 1.55 Å and 2 Cd at 2.27 and 2.46 Å"}, "shortest_distances_of_other_pairs_Å": {"Cd–Cd": 3.91}, "lowest_mixture_of_other_formulas": [{"formula": "CH4", "space_group": "I-43m", "share_of_atoms": 0.385, "formation_energy_eV_per_atom": -0.258, "structure_is_from": "the Materials Project"}, {"formula": "Cd2P2O7·2H2O", "space_group": "P-1", "share_of_atoms": 0.327, "formation_energy_eV_per_atom": -1.784, "structure_is_by_analogy": true}, {"formula": "Cd2P2O7", "space_group": "P-1", "share_of_atoms": 0.211, "formation_energy_eV_per_atom": -2.173, "structure_is_from": "the Materials Project"}, {"formula": "C", "share_of_atoms": 0.077}], "energy_above_that_mixture_meV_per_atom": 140}, "measured": ["The calculation began from the structure of COD 2229791 (Congiardo et al., Acta Crystallographica E, 2011, doi:10.1107/S160053681100780X).", "Measured: volume 11.08 Å³/atom (100 K, diffraction)."], "structure": {"cell": {"a": 5.8, "b": 8.842, "c": 5.05}, "sites": [["Cd", "2a", 0, 0.039, 0], ["H", "2a", 0, 0.407, 0.2966], ["H", "2a", 0, 0.5965, 0.1406], ["H", "2a", 0, 0.5283, 0.7352], ["H", "4b", 0.1333, 0.2013, 0.5482], ["C", "2a", 0, 0.5289, 0.3195], ["C", "2a", 0, 0.5958, 0.5556], ["P", "2a", 0, 0.7972, 0.5768], ["O", "2a", 0, 0.2094, 0.6662], ["O", "2a", 0, 0.8567, 0.2966], ["O", "4b", 0.2129, 0.8517, 0.7371]], "relaxed_in": "r²SCAN+rVV10", "before_relaxation": {"source": "a measured one from the Crystallography Open Database", "space_group": "Pmn2_1", "cell": {"a": 5.902, "b": 9.779, "c": 4.99}, "sites": [["Cd", "2a", 0, 0.0297, 0], ["H", "2a", 0, 0.454, 0.497], ["H", "2a", 0, 0.5729, 0.2586], ["H", "2a", 0, 0.6182, 0.8351], ["H", "4b", 0.1018, 0.1927, 0.5475], ["C", "2a", 0, 0.5472, 0.4418], ["C", "2a", 0, 0.6369, 0.6247], ["P", "2a", 0, 0.8187, 0.5694], ["O", "2a", 0, 0.1926, 0.6652], ["O", "2a", 0, 0.8471, 0.2723], ["O", "4b", 0.2081, 0.8782, 0.7148]]}}, "notes_on_the_results": {"notes": ["DFT reaches this structure both by itself and after a learned potential has taken the relaxation's first steps. No distortion of lower symmetry was looked for, except any that an order of spins or orbitals brings, so the crystal may be unstable against one.", "The crystal's relaxation moved far from the starting structure.", "Its volume ends 10% smaller and its cell's b ends 10% shorter than in the measured structure from which it began. The calculation leaves out thermal and zero-point expansion.", "Through its 6 O, Cd shares an edge with 1 P, and corners with 4 Cd (Cd–O–Cd 112°) and 3 P. Through its 1 C and 3 O, P shares an edge with 1 Cd, and corners with 3 Cd.", "The strongest bonds, judged by their lengths, form layers, and the shortest contact between those is H–H at 2.35 Å. Between atoms other than H it is C–O at 3.32 Å.", "The formation energy is relative to hcp Cd, H₂ molecules, graphite, black P (measured enthalpies usually start from red P or else from white P, which lies higher) and O₂ molecules.", "No moments survive from a start with parallel spins.", "The band gap is indirect, from the zone-boundary point k = (0, 0.5, 0) to Γ. The least direct gap lies at a point near k = (0, 0.25, 0). Here k is in the reciprocal axes of the conventional cell."]}, "run_times": {"relaxation_and_ground_state": ["The learned potential PET-MAD, first guess at the structure, which DFT may not use (26 atoms): 15 s on 4 vCPUs (Intel Xeon).", "r²SCAN+rVV10 single point (26 atoms, 36 k-points, spin-polarised): 9 s on 16 vCPUs (AMD EPYC).", "r²SCAN+rVV10 single point (26 atoms, 36 k-points, spin-polarised): 26 s on 4 vCPUs (AMD EPYC).", "r²SCAN+rVV10 relaxation, 6 runs (26 atoms): from 8 s (36 k-points, 2 steps) to 41 s (36 k-points, 16 steps) on 16 vCPUs (AMD EPYC), summing to 2.0 min.", "r²SCAN+rVV10 single point with band energies, 2 runs (26 atoms, 36 k-points): 10 s (bands at 49 k-points) and 10 s (bands at 16 k-points) on 16 vCPUs (AMD EPYC).", "Together these used 43 vCPU-minutes."]}}